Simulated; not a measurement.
{"formula": "Sr2Zn5In", "space_group": "Cmcm", "property": "plasma frequency and Fermi velocity", "method": {"name": "r²SCAN", "program": "The DFT code and BoltzTraP2 26.3.1", "known_error": "In our tests on 28 metals, its plasma frequencies missed the measured ones by 13% in the median and were mostly too high, most of all in the magnets Fe and FeSn, at 1.7 and 2.6 times the measured."}, "notes": ["BoltzTraP2 interpolated the bands from 726 irreducible k-points. The sums over the Fermi surface are at 300 K, without spin–orbit coupling. The plasma frequency is Drude's, unscreened. All electrons are taken to have one mean free path λ, which isn't calculated. Correlations that make electrons heavier are left out."], "values": {"plasma_frequency_eV": 3.5, "rms_fermi_velocity_1e5_m_per_s": 4.52, "resistivity_times_mean_free_path_1e-16_ohm_m2": 20.1, "lowest_plasma_frequency_eV": 2.57, "highest_plasma_frequency_eV": 4.3, "resistivity_times_mean_free_path_along_best_axis_1e-16_ohm_m2": 13.8, "resistivity_times_mean_free_path_along_worst_axis_1e-16_ohm_m2": 35.9}, "structure": {"cell": {"a": 4.541, "b": 16.991, "c": 9.377}, "sites": [["Sr", "4a", 0, 0, 0], ["Sr", "4c", 0, 0.2071, 0.25], ["Zn", "4c", 0, 0.397, 0.25], ["Zn", "8f", 0, 0.1818, 0.6113], ["Zn", "8f", 0, 0.3437, 0.5091], ["In", "4c", 0, 0.5609, 0.25]], "relaxed_in": "r²SCAN", "starting_structure": "a calculated one from the Alexandria database"}, "ground_state": {"method": "r²SCAN", "program": "dft", "energy_above_hull_meV_per_atom": 56, "magnetic_order": "none"}, "notes_on_the_results": {"notes": ["The plasma frequency is 4.30 eV along a, 3.41 along c and 2.57 along b, with a root mean square of 3.50. On their own k-mesh, these sums have 0.52 states per eV and atom at the Fermi level.", "The resistivity times λ is 13.8 × 10⁻¹⁶ Ω m² along a, 20.3 along c and 35.9 along b, with a harmonic mean of 20.1."]}, "run_times": {"this_property": ["r²SCAN single point with band energies, 7 runs (16 atoms, 144 k-points): from 18 s (bands at 56 k-points) to 44 s (bands at 726 k-points) on 16 vCPUs, summing to 3.4 min.", "BoltzTraP2, band interpolation and Boltzmann transport, 4 runs (16 atoms): from 2 s (10 bands, 56 irreducible k-points) to 6 s (11 bands, 726 irreducible k-points) on 4 vCPUs (AMD EPYC), summing to 14 s.", "Together these used 55 vCPU-minutes."]}}